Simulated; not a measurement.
{"formula": "NbFe2Pd6", "space_group": "C2/m", "property": "magnetic ground state among collinear orders", "method": {"name": "r²SCAN", "program": "dft", "known_error": "On metals of V to Ni other than oxides and halides in our tests, it told rightly whether a magnet has a net moment or is an antiferromagnet in 82 of 96, made strong magnets' net moments 14% too large on average, and gave moments to 13 of 22 that have no magnetic order. Its competing phases and elements may have used any of our builds. Put on one zero, their energies agreed within 0.13 meV per atom in nine of ten, but about one magnetic run in fifty ended in another state."}, "notes": ["The moments are spins alone, and a site's is that within a sphere whose radius is about 0.4 of its atom's shortest bond.", "A label such as Pd1 counts that element's sites, in the structure's order.", "Moments that are too large can reverse the polarisation's sign, as they do in iron.", "r²SCAN puts the magnetic metals Cr, Fe and Co too low in energy beside many of their compounds, so one that has been made can seem unstable, most of all where that element is among its competing phases.", "In our tests r²SCAN made most magnetic metals' net moments too large, a few by over half. A weak moment can be several times too large, and even a large one may not be real."], "caution": "Some of these results are doubtful; see the notes after them.", "structure": {"cell": {"a": 8.937, "b": 3.737, "c": 8.327, "beta": 108.48}, "sites": [["Nb", "2a", 0, 0, 0], ["Fe", "4i", -0.0009, 0, 0.3423], ["Pd", "4i", 0.3365, 0, 0.1152], ["Pd", "4i", 0.3397, 0, 0.7749], ["Pd", "4i", 0.3391, 0, 0.4482]], "relaxed_in": "r²SCAN", "starting_structure": "a calculated one from the Alexandria database"}, "values": {"magnetic_order": "ferromagnetic", "kind_of_order_is_decided_in_this_method": true, "net_moment_μB_per_formula_unit": 6.94, "magnetisation_T": 0.61, "site_moments_μB": {"Nb": -0.26, "Fe": 3.33, "Pd1": 0.07, "Pd2": 0.11, "Pd3": 0.27}, "spin_polarisation_at_fermi_level_percent": -25, "list_of_orders": [{"order": "parallel spins", "energy_meV_per_magnetic_atom": 0}, {"order": "spins opposed in none of the Fe–Fe pairs at 2.62 Å, none at 4.80 Å and all at 5.71 Å", "energy_meV_per_magnetic_atom": 15.4}, {"order": "spins opposed in none of the Fe–Fe pairs at 2.62 Å, half at 4.80 Å and none at 5.71 Å", "energy_meV_per_magnetic_atom": 26}, {"order": "spins opposed in none of the Fe–Fe pairs at 2.62 Å, all at 4.80 Å and none at 5.71 Å", "energy_meV_per_magnetic_atom": 69}, {"order": "spins opposed in all of the Fe–Fe pairs at 2.62 Å, all at 4.80 Å and none at 5.71 Å", "energy_meV_per_magnetic_atom": 92}]}, "ground_state": {"method": "r²SCAN", "program": "dft", "energy_above_hull_meV_per_atom": 35}, "notes_on_the_results": {"notes": ["By their coarse meshes of k-points, the list's energies can be several meV off.", "The polarisation is averaged over about 0.1 eV, and is negative since it favours the minority spin.", "The opposed moments on Nb are too small to count in the order's name, and over 0.5 μB they would make it ferrimagnetic.", "This is the lowest state found from 14 collinear starts. The list's distances and energies, per Fe, are from rougher runs with fewer k-points, on the structure relaxed from parallel spins. With the two compared states relaxed and with the full k-points, the best other state lies 12.0 meV per Fe higher. The list leaves out further states, from +82 up."]}}